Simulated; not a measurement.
{"formula": "Nb3SBr6Cl", "space_group": "P3m1", "property": "effective masses", "method": {"name": "r²SCAN+rVV10 without spin–orbit coupling or phonons, as the bare bands' conductivity masses, averaged over each edge's carriers at 300 K", "program": "The DFT code and BoltzTraP2 26.3.1"}, "notes": ["A carrier's mass is the harmonic mean over directions.", "The distance to the next band is the least at one k-point, among the states within 0.1 eV of the edge."], "caution": "Some of these results are doubtful; see the notes after them.", "values": {"electron_mass_mₑ": 3.1, "electron_masses_by_direction_mₑ": {"in the ab plane": 7.3, "along c": 1.4}, "electron_density_of_states_mass_mₑ": 7.0, "effective_density_of_conduction_states_at_300_K_per_cm3": 4.6e+20, "conduction_bottom_at": "M", "distance_to_the_next_conduction_band_eV": 0.67, "hole_mass_mₑ": 7.3, "hole_masses_by_direction_mₑ": {"in the ab plane": 6.8, "along c": 8.4}, "hole_density_of_states_mass_mₑ": 11, "effective_density_of_valence_states_at_300_K_per_cm3": 8.7e+20, "valence_top_at": "M", "distance_to_the_next_valence_band_eV": 0.0}, "structure": {"cell": {"a": 7.053, "c": 6.333}, "sites": [["Nb", "3d", 0.1361, 0.8639, 0], ["S", "1a", 0, 0, 0.2709], ["Br", "3d", 0.5021, 0.4979, 0.231], ["Br", "3d", 0.83, 0.17, 0.7319], ["Cl", "1b", "1/3", "2/3", 0.8035]], "relaxed_in": "r²SCAN+rVV10", "starting_structure": "a calculated one, made by putting other elements into a structure from the Materials Project or the Crystallography Open Database and relaxing it with the learned potential PET-OMat"}, "ground_state": {"method": "r²SCAN+rVV10", "program": "dft", "energy_above_hull_meV_per_atom": 7, "magnetic_order": "none"}, "notes_on_the_results": {"notes": ["The gap of these bands, 0.96 eV, is well under HSE06's with spin–orbit coupling, 1.61, so their edges may be other states than the real ones, or have other shapes.", "The remaining notes are on the crystal's structure and ground state.", "At its size, the gap in r²SCAN+rVV10 is typically 20 to 40% too narrow, by our tests, and can be under half the real one."], "on_the_method": {"known_error": "We have no test on bands as narrow as its electrons' and holes', whose masses depend strongly on the functional, and whose real carriers often hop as small polarons."}}, "run_times": {"this_property": ["r²SCAN+rVV10 single point with band energies, 4 runs (11 atoms, 5×5×5 k-mesh): from 7 s (bands at 31 k-points) to 21 s (bands at 320 k-points) on 16 vCPUs, summing to 62 s.", "r²SCAN+rVV10 single point with band energies (11 atoms, 5×5×5 k-mesh, bands at 6 k-points): 9 s on 4 vCPUs (Intel Xeon).", "BoltzTraP2, band interpolation and Boltzmann transport (11 atoms, 4 bands, 151 irreducible k-points): 4 s on 4 vCPUs (Intel Xeon).", "Together these used 17 vCPU-minutes."]}}